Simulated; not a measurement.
{"material": "ZrO2 with Al on 6.25% of the cation sites, Y on 6.25% of the cation sites and compensating vacancies on 3.12% of the O sites, stress-free", "series": ["Fluorite oxides with 2 Al on cation sites, 2 Y on cation sites and 2 anion vacancies, in a cell of 32 formula units, stress-free: the host changes", "ZrO2 with n Al on cation sites, n Y on cation sites and n anion vacancies, in a cell of 32 formula units, stress-free: the number n changes", "ZrO2 with 2 Al on cation sites, 2 X on cation sites and 2 anion vacancies, in a cell of 32 formula units, stress-free: the element X changes"], "method": "Plane-wave PAW DFT in our DFT code, with static nuclei, in a neutral periodic cell of 32 formula units, Zr28Al2Y2O62. Structures were searched with the learned potential PET-MAD, which also proposed the steps, and relaxed on r²SCAN+rVV10's forces at the k-point (¼, ¼, ¼). Values in r²SCAN, PBEsol and LDA are each relaxed again in that functional, on its own lattice, and HSE06's are single points on the r²SCAN+rVV10 structures. Energies, gaps and charges are taken on four k-points that include Γ, after a search for lower electronic states, which also tries spin in the main method, and in the others if the gap is narrow. A gap is between the last filled and the first empty level there, a defect's included. The smooth cutoff is centred at 570 eV, or 510 eV in HSE06. The cell's edges are free and its angles held, but for the monoclinic phase's own. The polar phase's long axis is a, its polar and spacer layers alternate along b, and its polar axis is c. Space groups are those of the pure oxides. Each phase was tested for a plateau by relaxing its atoms further, towards 0.001 eV/Å, and then its cell if they moved, and any fall of over 0.5 meV per formula unit was kept. The cations are in one fixed quasi-random arrangement. Coordinations are Hoppe's effective ones, with their weighted bond lengths. PET-MAD tried each compensating vacancy or guest anion on each site in turn, separately in each stress-free phase. With several such vacancies that reaches only a few of their arrangements, so a phase's lowest one may lie several to tens of meV per formula unit under the one that is given. The search for the tetragonal phase leans against forms in which Hf and Zr lose their eighth bond, and of two searches for a sevenfold phase, one that keeps it whole is preferred to one that half collapses. Two cells' levels are lined up by the mean electrostatic potential at their O atoms. There is no vibrational, surface or interface energy.", "known_errors": ["The checks against measurements give mean differences, for r²SCAN+rVV10 unless another method is named. Our marks were set beforehand. A value's is in brackets, and changes between compositions or stresses have to be within 50% of their size, with 80% going the right way.", "The polar phase's lattice constants, against measured ones of HfO2 with Ce, Y or Zr and of ZrO2: 0.6% off on 16 values (mark 1%). This met our marks.", "The HSE06 gap, against a film of Hf0.5Zr0.5O2: 6% too high on 1 value (mark 10%). This met our marks.", "The tetragonal phase's energy over the monoclinic's at 0 K, against the heats of that change in hot HfO2 and ZrO2: 28% too high on 2 values (mark 30%); the change is 98% off. This missed our marks.", "Whether the dopants with which one lab found a high remanent polarisation (Y, La, Sr, Ba, Nd, Sm and Er) favour polar over monoclinic HfO2, at 6.25%, more than those with a low one (Al, Ga, In, Mg, Co and Ni): 42 of 42 pairs go the right way. This met our marks. The order within either group wasn't tested.", "Which way HfO2's phases move with more Y, Sr, Ba, Mg or Ce, against experiment: 5 of 6 go the right way. This met our marks. The wrong one is Mg's.", "Other dopants weren't checked, nor the effects of vacancies or strain.", "VASP's r²SCAN+rVV10 differs by 6% on 23 energies (of 36 meV per formula unit on average).", "In undoped crystals, on 33 energies (of 47 meV per formula unit on average), the differences from the RPA are 6% for r²SCAN+rVV10, 33% for r²SCAN, 13% for PBEsol, 35% for LDA and 50% for HSE06.", "A doped cell's stress-free phases are searched twice, the second time harder. So a lower form may remain.", "Another quasi-random arrangement of the dopants changed 84 energies between phases by 24% on average, and 28 meV per formula unit at most."], "doubts": ["Some of these results are doubtful; see the notes after them."], "energy_over_the_polar_phase_meV_per_formula_unit": {"monoclinic (P2₁/c)": {"r²SCAN+rVV10": -36.8, "r²SCAN": -51.1, "PBEsol": -53.4, "LDA": -41.5, "HSE06": -65.1, "methods_agree_on_the_sign": "yes"}, "antipolar orthorhombic (Pbca)": {"r²SCAN+rVV10": -19.4, "r²SCAN": -13.2, "PBEsol": -17.4, "LDA": -22.9, "HSE06": -9.6, "methods_agree_on_the_sign": "yes"}, "tetragonal (P4₂/nmc)": {"r²SCAN+rVV10": -58.3, "r²SCAN": -49.6, "PBEsol": -54.0, "LDA": -76.2, "HSE06": -48.3, "methods_agree_on_the_sign": "yes"}}, "lowest_of_these": {"r²SCAN+rVV10": "tetragonal", "r²SCAN": "monoclinic or tetragonal (within 2 meV)", "PBEsol": "tetragonal or monoclinic (within 2 meV)", "LDA": "tetragonal", "HSE06": "monoclinic"}, "r²SCAN+rVV10_over_the_polar_phase_in_two_other_quasi_random_arrangements_searched_once_meV_per_formula_unit": [{"monoclinic": -20.4, "antipolar": -14.6, "tetragonal": -27.7}, "no polar phase was found"], "changes": {"from": "ZrO2, stress-free", "the monoclinic (P2₁/c) phase's energy over the polar phase's, in meV per formula unit": {"r²SCAN+rVV10": -2.6, "r²SCAN": -0.7, "PBEsol": -0.7, "LDA": -2.0, "HSE06": -2.4, "methods_agree_on_the_sign": "too close to tell"}, "the antipolar orthorhombic (Pbca) phase's energy over the polar phase's, in meV per formula unit": {"r²SCAN+rVV10": -5.6, "r²SCAN": -3.2, "PBEsol": -6.2, "LDA": -9.7, "HSE06": -2.2, "methods_agree_on_the_sign": "yes"}, "the tetragonal (P4₂/nmc) phase's energy over the polar phase's, in meV per formula unit": {"r²SCAN+rVV10": -85.1, "r²SCAN": -80.0, "PBEsol": -80.0, "LDA": -86.3, "HSE06": -80.0, "methods_agree_on_the_sign": "yes"}, "the polar phase's gap, in eV": {"r²SCAN+rVV10": -0.61, "r²SCAN": -0.52, "PBEsol": -0.48, "LDA": -0.58, "HSE06": -0.62, "methods_agree_on_the_sign": "yes"}, "the polar phase's last filled and first empty levels, in eV": {"HSE06": [0.07, -0.55]}}, "phases": {"polar orthorhombic (Pca2₁)": {"search": "PET-MAD relaxed 387 starts, of which 154 kept this phase, and r²SCAN+rVV10 refined 17.", "r²SCAN+rVV10": {"a_b_c_A": [5.276, 5.072, 5.087], "volume_per_cation_site_A3": 34.03, "by_element": {"Al": {"coordination": 5.3, "bond_A": 1.918, "bader_charge_e": 2.58}, "Zr": {"coordination": 6.4, "bond_A": 2.133, "bader_charge_e": 2.68}, "Y": {"coordination": 6.2, "bond_A": 2.251, "bader_charge_e": 2.23}, "O": {"coordination": 3.2, "bond_A": 2.119, "bader_charge_e": -1.37}}, "mean_anion_shifts_from_fluorite_A": {"tetragonal_along_a": 0.364, "polar_along_c": 0.234, "antipolar_along_c": 0.265}, "rms_shift_from_the_pure_phase_A": 0.17}, "r²SCAN": {"a_b_c_A": [5.296, 5.082, 5.102]}, "PBEsol": {"a_b_c_A": [5.263, 5.062, 5.077]}, "LDA": {"a_b_c_A": [5.213, 5.027, 5.037]}, "gap_eV": {"r²SCAN+rVV10": 3.79, "r²SCAN": 3.88, "PBEsol": 3.39, "LDA": 3.32, "HSE06": 4.9}, "lowest_sites_found": [{"what": "anion vacancy", "bonded_sites": ["Al", "Zr", "Zr"], "nearest_dopant_A": 2.0, "nearest_vacancy_A": 2.8}, {"what": "anion vacancy", "bonded_sites": ["Al", "Y", "Zr", "Zr"], "nearest_dopant_A": 2.2, "nearest_vacancy_A": 2.8}]}, "monoclinic (P2₁/c)": {"search": "PET-MAD relaxed 171 starts, of which 169 kept this phase, and r²SCAN+rVV10 refined 12.", "r²SCAN+rVV10": {"a_b_c_A": [5.303, 5.163, 5.2], "angles_deg": [90.0, 90.0, 99.3], "volume_per_cation_site_A3": 35.12, "by_element": {"Al": {"coordination": 5.2, "bond_A": 1.914, "bader_charge_e": 2.59}, "Zr": {"coordination": 6.5, "bond_A": 2.132, "bader_charge_e": 2.67}, "Y": {"coordination": 6.8, "bond_A": 2.262, "bader_charge_e": 2.24}, "O": {"coordination": 3.3, "bond_A": 2.121, "bader_charge_e": -1.36}}}, "r²SCAN": {"a_b_c_A": [5.329, 5.181, 5.203], "angles_deg": [90.0, 90.0, 99.5]}, "PBEsol": {"a_b_c_A": [5.293, 5.156, 5.192], "angles_deg": [90.0, 90.0, 99.6]}, "LDA": {"a_b_c_A": [5.24, 5.113, 5.159], "angles_deg": [90.0, 90.0, 99.5]}, "gap_eV": {"r²SCAN+rVV10": 4.0, "r²SCAN": 4.03, "PBEsol": 3.55, "LDA": 3.53, "HSE06": 5.09}, "last_filled_and_first_empty_levels'_shifts_from_the_polar_phase_eV": {"HSE06": [0.04, 0.23]}, "lowest_sites_found": [{"what": "anion vacancy", "bonded_sites": ["Al", "Zr", "Zr"], "nearest_dopant_A": 2.1, "nearest_vacancy_A": 2.8}, {"what": "anion vacancy", "bonded_sites": ["Al", "Zr", "Zr"], "nearest_dopant_A": 2.0, "nearest_vacancy_A": 2.8}]}, "antipolar orthorhombic (Pbca)": {"search": "PET-MAD relaxed 171 starts, of which 171 kept this phase, and r²SCAN+rVV10 refined 18.", "r²SCAN+rVV10": {"a_b_c_A": [5.221, 5.057, 5.085], "volume_per_cation_site_A3": 33.56, "by_element": {"Al": {"coordination": 5.5, "bond_A": 1.934, "bader_charge_e": 2.6}, "Zr": {"coordination": 6.6, "bond_A": 2.139, "bader_charge_e": 2.68}, "Y": {"coordination": 6.3, "bond_A": 2.27, "bader_charge_e": 2.25}, "O": {"coordination": 3.3, "bond_A": 2.126, "bader_charge_e": -1.37}}}, "r²SCAN": {"a_b_c_A": [5.235, 5.068, 5.098]}, "PBEsol": {"a_b_c_A": [5.211, 5.045, 5.074]}, "LDA": {"a_b_c_A": [5.163, 5.011, 5.034]}, "gap_eV": {"r²SCAN+rVV10": 4.2, "r²SCAN": 4.21, "PBEsol": 3.7, "LDA": 3.7, "HSE06": 5.32}, "last_filled_and_first_empty_levels'_shifts_from_the_polar_phase_eV": {"HSE06": [-0.08, 0.34]}, "lowest_sites_found": [{"what": "anion vacancy", "bonded_sites": ["Al", "Zr", "Zr"], "nearest_dopant_A": 2.1, "nearest_vacancy_A": 4.8}, {"what": "anion vacancy", "bonded_sites": ["Al", "Y", "Zr", "Zr"], "nearest_dopant_A": 2.2, "nearest_vacancy_A": 4.8}]}, "tetragonal (P4₂/nmc)": {"search": "PET-MAD relaxed 171 starts, of which 171 kept this phase, and r²SCAN+rVV10 refined 18.", "r²SCAN+rVV10": {"a_b_c_A": [5.104, 5.138, 5.079], "volume_per_cation_site_A3": 33.31, "by_element": {"Al": {"coordination": 4.0, "bond_A": 1.834, "bader_charge_e": 2.58}, "Zr": {"coordination": 6.7, "bond_A": 2.15, "bader_charge_e": 2.69}, "Y": {"coordination": 7.7, "bond_A": 2.33, "bader_charge_e": 2.27}, "O": {"coordination": 3.2, "bond_A": 2.128, "bader_charge_e": -1.37}}, "rms_shift_from_the_pure_phase_A": 0.24, "share_of_Hf_and_Zr_with_eight_bonds_of_those_that_vacancies_allow": 0.81}, "r²SCAN": {"a_b_c_A": [5.115, 5.162, 5.091]}, "PBEsol": {"a_b_c_A": [5.09, 5.121, 5.067]}, "LDA": {"a_b_c_A": [5.054, 5.06, 5.032]}, "gap_eV": {"r²SCAN+rVV10": 4.37, "r²SCAN": 4.36, "PBEsol": 3.9, "LDA": 3.92, "HSE06": 5.49}, "last_filled_and_first_empty_levels'_shifts_from_the_polar_phase_eV": {"HSE06": [-0.07, 0.53]}, "lowest_sites_found": [{"what": "anion vacancy", "bonded_sites": ["Al", "Zr", "Zr", "Zr"], "nearest_dopant_A": 2.4, "nearest_vacancy_A": 5.3}, {"what": "anion vacancy", "bonded_sites": ["Zr", "Zr", "Zr", "Zr"], "nearest_dopant_A": 4.3, "nearest_vacancy_A": 5.3}]}, "non-polar orthorhombic (Pbcn)": {"search": "PET-MAD relaxed 387 starts, of which 0 kept this phase, and r²SCAN+rVV10 refined 2.", "not_found": "In r²SCAN+rVV10 it relaxed to a structure nearer to the tetragonal phase. It ended 0.28 Å rms from the pure tetragonal phase, with 1 atom over 0.7 Å from its sites, and 16% of the way to the polar phase. That end lies at -42.8 meV per formula unit from the polar phase."}}, "r²SCAN+rVV10_structure_of_the_polar_phase": {"cell_A": [[10.553, 0.0, 0.0], [0.0, 10.144, 0.0], [0.0, 0.0, 10.175]], "fractional_positions": {"Al": "0.0295 0.9936 0.0169; 0.5546 0.5290 0.5247", "Zr": "0.0096 0.0085 0.4968; 0.9824 0.2341 0.2390; 0.9775 0.2356 0.7551; 0.0107 0.5105 0.0002; 0.0161 0.5090 0.5050; 0.9860 0.7388 0.2477; 0.9854 0.7506 0.7602; 0.2356 0.0047 0.2510; 0.2246 0.0054 0.7601; 0.2591 0.2378 0.0022; 0.2475 0.2330 0.5098; 0.2293 0.4990 0.7525; 0.2637 0.7392 0.0002; 0.2592 0.7533 0.5146; 0.5115 0.0043 0.9863; 0.5134 0.0133 0.4944; 0.4908 0.2294 0.2277; 0.4828 0.2499 0.7450; 0.5140 0.5078 0.9983; 0.4948 0.7527 0.2452; 0.7407 0.0078 0.2406; 0.7288 0.0138 0.7395; 0.7628 0.2407 0.9947; 0.7641 0.2481 0.4913; 0.7282 0.5065 0.2535; 0.7419 0.5064 0.7564; 0.7650 0.7488 0.0001; 0.7687 0.7488 0.4995", "Y": "0.2304 0.5011 0.2467; 0.4912 0.7384 0.7446", "O": "0.1371 0.1333 0.1266; 0.1084 0.1463 0.3772; 0.1268 0.1398 0.6335; 0.0931 0.1250 0.8844; 0.0664 0.3969 0.1652; 0.1942 0.4076 0.4384; 0.0655 0.4012 0.6752; 0.1742 0.3986 0.9215; 0.1266 0.6465 0.1220; 0.1197 0.6479 0.3817; 0.1425 0.6374 0.6320; 0.1133 0.6389 0.8763; 0.0676 0.9082 0.1796; 0.1852 0.9205 0.4313; 0.0677 0.9033 0.6687; 0.1744 0.9031 0.9339; 0.3862 0.0925 0.1216; 0.3676 0.1391 0.3739; 0.3796 0.1061 0.6228; 0.3543 0.1096 0.8735; 0.3257 0.3280 0.1734; 0.3182 0.3422 0.6698; 0.4282 0.3408 0.9263; 0.3913 0.6090 0.1358; 0.3993 0.6075 0.5568; 0.3616 0.5991 0.8714; 0.3155 0.8372 0.1810; 0.4235 0.8475 0.4158; 0.3101 0.8405 0.6826; 0.4242 0.8404 0.9318; 0.6346 0.1370 0.1140; 0.6149 0.1425 0.3642; 0.6296 0.1547 0.6149; 0.6029 0.1399 0.8656; 0.5681 0.4033 0.1726; 0.6521 0.4057 0.4316; 0.5603 0.4215 0.6764; 0.6754 0.4018 0.9217; 0.6386 0.6416 0.1291; 0.5992 0.6370 0.3790; 0.6530 0.6375 0.6237; 0.6202 0.6376 0.8824; 0.5749 0.9058 0.1625; 0.6787 0.9052 0.4138; 0.5694 0.9164 0.6590; 0.6760 0.9043 0.9127; 0.8937 0.0969 0.1067; 0.8631 0.1074 0.3667; 0.8798 0.1094 0.6159; 0.8427 0.1244 0.8581; 0.8121 0.3333 0.1804; 0.9284 0.3485 0.4194; 0.8151 0.3470 0.6657; 0.9217 0.3517 0.9192; 0.8823 0.6003 0.1296; 0.8593 0.6075 0.3795; 0.8966 0.6130 0.6309; 0.8648 0.6162 0.8797; 0.8181 0.8369 0.1804; 0.9339 0.8428 0.4244; 0.8191 0.8468 0.6739; 0.9327 0.8576 0.9351"}}, "notes_on_the_results": {"doubts": ["Of two searches for the stress-free polar phase, before any neutral vacancy was added, the less distorted cell was kept, which lay 13% of the way to another phase or variant. The other, at 38%, was 8 meV per formula unit lower in r²SCAN+rVV10."]}, "run_times": ["one phase's search with PET-MAD, and its r²SCAN+rVV10 relaxations in our DFT code, 20 runs (94 atoms): 563 to 4,703 s each on 8 vCPUs (AMD EPYC, Intel Xeon).", "tighter r²SCAN+rVV10 relaxations of the phases in our DFT code, 11 runs (94 atoms): 56 to 218 s each on 8 vCPUs (AMD EPYC, Intel Xeon).", "r²SCAN+rVV10 single points in our DFT code, with a search for lower electronic states and Bader charges (94 atoms): 1,673 s on 8 vCPUs (AMD EPYC).", "the phases, bands and saddle relaxed again in r²SCAN, in our DFT code, with steps from PET-MAD (94 atoms): 206 s on 8 vCPUs (AMD EPYC).", "tighter r²SCAN relaxations of the phases in our DFT code (94 atoms): 401 s on 8 vCPUs (Intel Xeon).", "r²SCAN single points in our DFT code, with a search for lower electronic states (94 atoms): 266 s on 8 vCPUs (AMD EPYC).", "the phases, bands and saddle relaxed again in PBEsol, in our DFT code, with steps from PET-MAD (94 atoms): 449 s on 8 vCPUs (Intel Xeon).", "tighter PBEsol relaxations of the phases in our DFT code (94 atoms): 132 s on 8 vCPUs (AMD EPYC).", "PBEsol single points in our DFT code, with a search for lower electronic states (94 atoms): 84 s on 8 vCPUs (AMD EPYC).", "the phases, bands and saddle relaxed again in LDA, in our DFT code, with steps from PET-MAD (94 atoms): 216 s on 8 vCPUs (AMD EPYC).", "tighter LDA relaxations of the phases in our DFT code (94 atoms): 113 s on 8 vCPUs (Intel Xeon).", "LDA single points in our DFT code, with a search for lower electronic states (94 atoms): 81 s on 8 vCPUs (AMD EPYC).", "HSE06 single points in our DFT code, with a search for lower electronic states (94 atoms): 36 s on one H100.", "r²SCAN+rVV10 single points in our DFT code, with a search for lower electronic states (94 atoms): 268 s on 8 vCPUs (Intel Xeon)."]}